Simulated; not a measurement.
{"formula": "MgGa2SnN4", "space_group": "I-42m", "property": "Seebeck coefficient against doping and temperature", "of": {"carriers": "holes"}, "method": {"name": "Boltzmann equation at a constant relaxation time, on HSE06's bands with spin–orbit coupling, as our own script fitted them to its levels and r²SCAN's", "program": "The DFT code and BoltzTraP2 26.3.1"}, "notes": ["BoltzTraP2 interpolated the bands from 245 k-points that symmetry leaves distinct, and misses further points near the edges by about 1 meV.", "Each mass is that of one parabolic band with as many holes and the same conductivity or Seebeck coefficient.", "The values without an axis are for grains of all orientations side by side.", "While one sign of carrier conducts, the coefficient depends on how the relaxation time changes with energy, and not on its length. The second set of values has scattering in proportion to the density of states, which in doped crystals missed measurements by more, nearly always falling short, and sometimes had the wrong sign.", "Doping only moves the Fermi level in the static crystal's bands, which is crude at 10²¹ per cm³. Phonon drag and polarons are left out, and whether the crystal can be so doped or so heated isn't calculated.", "The remaining notes are on the crystal's structure and ground state.", "The gap in r²SCAN is typically 20 to 30% too narrow, by our tests."], "caution": "Some of these results are doubtful; see the notes after them.", "structure": {"cell": {"a": 4.642, "c": 9.333}, "sites": [["Mg", "2a", 0, 0, 0], ["Ga", "4d", 0, 0.5, 0.25], ["Sn", "2b", 0, 0, 0.5], ["N", "8i", 0.2499, 0.2499, 0.1336]], "relaxed_in": "r²SCAN", "starting_structure": "a calculated one from the Alexandria database"}, "values": {"net_doping_per_cm3": [1e+18, 1e+19, 1e+20, 1e+21], "seebeck_coefficient_microvolt_per_K": {"300 K": [634, 436, 248, 95], "600 K": [736, 538, 342, 161], "900 K": [791, 593, 396, 206]}, "seebeck_coefficient_with_scattering_by_density_of_states_microvolt_per_K": {"300 K": [544, 349, 174, 65], "600 K": [670, 472, 280, 119], "900 K": [732, 534, 338, 158]}, "seebeck_coefficient_by_axis_microvolt_per_K": {"a": {"300 K": [629, 432, 245, 95], "600 K": [736, 538, 342, 162], "900 K": [791, 593, 396, 206]}, "c": {"300 K": [642, 445, 254, 95], "600 K": [738, 540, 344, 161], "900 K": [791, 593, 395, 205]}}, "conductivity_over_relaxation_time_1e18_per_ohm_m_s": {"300 K": [0.026, 0.26, 2.5, 24], "600 K": [0.024, 0.24, 2.4, 23], "900 K": [0.023, 0.23, 2.3, 23]}, "conductivity_over_relaxation_time_by_axis_1e18_per_ohm_m_s": {"a": {"300 K": [0.026, 0.26, 2.5, 24], "600 K": [0.024, 0.24, 2.4, 23], "900 K": [0.023, 0.23, 2.3, 23]}, "c": {"300 K": [0.025, 0.25, 2.5, 24], "600 K": [0.024, 0.24, 2.4, 24], "900 K": [0.023, 0.23, 2.3, 23]}}, "fermi_level_below_the_valence_band_top_eV": {"300 K": [-0.12, -0.06, 0.01, 0.12], "600 K": [-0.3, -0.18, -0.06, 0.1], "900 K": [-0.51, -0.33, -0.15, 0.06]}, "conductivity_mass_in_electron_masses": {"300 K": [1.1, 1.1, 1.1, 1.2], "600 K": [1.2, 1.2, 1.2, 1.2], "900 K": [1.2, 1.2, 1.2, 1.2]}, "seebeck_mass_in_electron_masses": {"300 K": [3.0, 3.0, 3.1, 3.4], "600 K": [3.3, 3.3, 3.3, 3.4], "900 K": [3.3, 3.3, 3.4, 3.4]}, "highest_power_factor_over_relaxation_time_1e10_W_per_m_K2_s": {"300 K": 22, "600 K": 61, "900 K": 97}, "doping_at_that_power_factor_per_cm3": {"300 K": 6e+20, "600 K": 1e+21, "900 K": 1e+21}, "seebeck_coefficient_at_that_power_factor_microvolt_per_K": {"300 K": 124, "600 K": 161, "900 K": 206}, "gap_of_these_bands_eV": 2.4}, "ground_state": {"method": "r²SCAN", "program": "dft", "energy_above_hull_meV_per_atom": 44, "magnetic_order": "none"}, "notes_on_the_results": {"notes": ["The bands are r²SCAN's, corrected by a fit to HSE06's own levels at 44 k-points. Near the edges the fit misses a point that is left out of it by about 2 meV, on average.", "The bands have a gap of 2.40 eV, against a gap of 1.65 eV in r²SCAN with spin–orbit coupling.", "Within 0.3 eV of their top, the valence bands have maxima at Γ (one valley, shared by 2 bands) and at Γ (one valley, 0.06 eV lower).", "The highest power factor is sought among the dopings of 10¹⁷ to 10²¹ per cm³ that give the coefficient the carriers' own sign, and leave the Fermi level within 0.5 eV of the gap. At 600 and 900 K it is still rising at one of those limits."], "on_the_method": {"known_error": "In our only tests with gaps over 1 eV in r²SCAN, on three oxides and TiCoSb, whose gaps reach 2.2 eV, it fell short of all 14 measured coefficients, typically by a third."}}, "run_times": {"this_property": ["r²SCAN+SOC single point with band energies, 3 runs (8 atoms, 5×5×5 k-mesh): from 12 s (bands at 48 k-points) to 17 s (bands at 109 k-points) on 16 vCPUs (AMD EPYC), summing to 43 s.", "r²SCAN+SOC single point with band energies, 2 runs (8 atoms, 5×5×5 k-mesh): 15 s (bands at 13 k-points) and 16 s (bands at 12 k-points) on 4 vCPUs (AMD EPYC).", "Gaussian-process model of a hybrid's correction to the bands, 3 runs: 1 to 2 s each on 4 vCPUs (AMD EPYC), summing to 5 s.", "HSE06+SOC single point with band energies, 2 runs (8 atoms, 75 k-points, light settings): 81 s (bands at 18 k-points) and 91 s (bands at 14 k-points) on 16 vCPUs (AMD EPYC).", "BoltzTraP2, band interpolation and Boltzmann transport (8 atoms, 12 bands, 245 irreducible k-points): 20 s on 4 vCPUs (AMD EPYC).", "BoltzTraP2, band interpolation and search for valleys (8 atoms, 12 bands, 245 irreducible k-points): 18 s on 4 vCPUs (AMD EPYC).", "Together these used 62 vCPU-minutes."]}}